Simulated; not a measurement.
{"formula": "Ca4GeN4", "space_group": "P2_1/c", "property": "Seebeck coefficient against doping and temperature", "of": {"carriers": "electrons"}, "method": {"name": "Boltzmann equation at a constant relaxation time, on HSE06's bands with spin–orbit coupling, as our own script fitted them to its levels and r²SCAN's", "program": "The DFT code and BoltzTraP2 26.3.1", "known_error": "In our only tests with gaps over 1 eV in r²SCAN, on three oxides and TiCoSb, whose gaps reach 2.2 eV, it fell short of all 14 measured coefficients, typically by a third."}, "notes": ["BoltzTraP2 interpolated the bands from 98 k-points that symmetry leaves distinct, and misses further points near the edges by about 4 meV.", "Each mass is that of one parabolic band with as many electrons and the same conductivity or Seebeck coefficient.", "The values without an axis are for grains of all orientations side by side. In so low a symmetry the axes are the conductivity's principal ones, which are found anew at each doping and temperature.", "While one sign of carrier conducts, the coefficient depends on how the relaxation time changes with energy, and not on its length. The second set of values has scattering in proportion to the density of states, which in doped crystals missed measurements by more, nearly always falling short, and sometimes had the wrong sign.", "The highest power factor is sought among the dopings of 10¹⁷ to 10²¹ per cm³ that give the coefficient the carriers' own sign, and leave the Fermi level within 0.5 eV of the gap.", "Doping only moves the Fermi level in the static crystal's bands, which is crude at 10²¹ per cm³. Phonon drag and polarons are left out, and whether the crystal can be so doped or so heated isn't calculated.", "The remaining notes are on the crystal's structure and ground state.", "The gap in r²SCAN is typically 20 to 30% too narrow, by our tests."], "caution": "Some of these results are doubtful; see the notes after them.", "values": {"net_doping_per_cm3": [1e+18, 1e+19, 1e+20, 1e+21], "seebeck_coefficient_microvolt_per_K": {"300 K": [-368, -181, -55, null], "600 K": [-460, -267, -104, null], "900 K": [-516, -320, -142, null]}, "seebeck_coefficient_with_scattering_by_density_of_states_microvolt_per_K": {"300 K": [-314, -136, -27, null], "600 K": [-404, -212, -57, null], "900 K": [-455, -260, -85, null]}, "seebeck_coefficient_by_axis_microvolt_per_K": {"best conducting": {"300 K": [-369, -182, -57, null], "600 K": [-462, -269, -106, null], "900 K": [-518, -322, -144, null]}, "second": {"300 K": [-368, -181, -55, null], "600 K": [-461, -267, -106, null], "900 K": [-519, -324, -149, null]}, "third": {"300 K": [-366, -180, -52, null], "600 K": [-456, -262, -98, null], "900 K": [-508, -312, -131, null]}}, "conductivity_over_relaxation_time_1e18_per_ohm_m_s": {"300 K": [0.072, 0.7, 6.1, null], "600 K": [0.066, 0.65, 5.8, null], "900 K": [0.06, 0.6, 5.4, null]}, "conductivity_over_relaxation_time_by_axis_1e18_per_ohm_m_s": {"best conducting": {"300 K": [0.084, 0.82, 7.3, null], "600 K": [0.078, 0.77, 7.0, null], "900 K": [0.072, 0.71, 6.5, null]}, "second": {"300 K": [0.069, 0.68, 5.9, null], "600 K": [0.064, 0.63, 5.6, null], "900 K": [0.059, 0.58, 5.3, null]}, "third": {"300 K": [0.062, 0.61, 5.0, null], "600 K": [0.056, 0.55, 4.7, null], "900 K": [0.05, 0.49, 4.3, null]}}, "fermi_level_above_the_conduction_band_bottom_eV": {"300 K": [-0.04, 0.03, 0.19, null], "600 K": [-0.15, -0.02, 0.17, null], "900 K": [-0.27, -0.09, 0.14, null]}, "conductivity_mass_in_electron_masses": {"300 K": [0.39, 0.4, 0.46, null], "600 K": [0.43, 0.43, 0.49, null], "900 K": [0.47, 0.47, 0.53, null]}, "seebeck_mass_in_electron_masses": {"300 K": [0.38, 0.38, 0.4, null], "600 K": [0.39, 0.39, 0.41, null], "900 K": [0.4, 0.4, 0.41, null]}, "highest_power_factor_over_relaxation_time_1e10_W_per_m_K2_s": {"300 K": 2.5, "600 K": 6.6, "900 K": 11}, "doping_at_that_power_factor_per_cm3": {"300 K": 2e+19, "600 K": 5e+19, "900 K": 9e+19}, "seebeck_coefficient_at_that_power_factor_microvolt_per_K": {"300 K": -136, "600 K": -140, "900 K": -150}, "gap_of_these_bands_eV": 2.46}, "structure": {"cell": {"a": 9.232, "b": 6.027, "c": 11.107, "beta": 116.35}, "sites": [["Ca", "4e", 0.0476, 0.0766, 0.3793], ["Ca", "4e", 0.155, 0.0837, 0.1547], ["Ca", "4e", 0.3533, 0.656, 0.2303], ["Ca", "4e", 0.4222, 0.2443, 0.4557], ["Ge", "4e", 0.2304, 0.6405, 0.4473], ["N", "4e", 0.0884, 0.7466, 0.5144], ["N", "4e", 0.1643, 0.0846, 0.8135], ["N", "4e", 0.3024, 0.612, 0.8839], ["N", "4e", 0.4036, 0.5188, 0.6096]], "relaxed_in": "r²SCAN", "starting_structure": "a measured one from the Crystallography Open Database"}, "ground_state": {"method": "r²SCAN", "program": "dft", "energy_above_hull_meV_per_atom": 0, "magnetic_order": "none"}, "notes_on_the_results": {"notes": ["The bands are r²SCAN's, corrected by a fit to HSE06's own levels at 34 k-points. Near the edges the fit misses a point that is left out of it by about 5 meV, on average.", "The bands have a gap of 2.46 eV, against a gap of 1.84 eV in r²SCAN with spin–orbit coupling.", "Within 0.3 eV of their bottom, the conduction bands have minima at Γ (one valley). Near the valence band's top the fit misses one of HSE06's own levels by 33 meV.", "A null Seebeck coefficient at one doping is where the Fermi level would lie over 0.5 eV beyond the gap, which wasn't calculated."]}, "run_times": {"this_property": ["r²SCAN+SOC single point with band energies, 5 runs (36 atoms, 16 k-points): from 31 s (bands at 4 k-points) to 88 s (bands at 39 k-points) on 16 vCPUs (AMD EPYC), summing to 5.4 min.", "Gaussian-process model of a hybrid's correction to the bands, 3 runs: 1 s each on 4 vCPUs (Intel Xeon), summing to 3 s.", "HSE06+SOC single point with band energies, 5 runs (36 atoms, 9 k-points, bands at 6 k-points, light settings): 1.9 to 3.2 min each on 32 vCPUs, summing to 14 min.", "BoltzTraP2, band interpolation and Boltzmann transport (36 atoms, 27 bands, 98 irreducible k-points): 5 s on 4 vCPUs (Intel Xeon).", "BoltzTraP2, band interpolation and search for valleys (36 atoms, 27 bands, 98 irreducible k-points): 2 s on 4 vCPUs (Intel Xeon).", "Together these used 8.9 vCPU-hours."]}}